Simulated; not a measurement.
{"material": "NbO on BeTe(110)", "family": "metallic compounds on III–V and II–VI semiconductors", "design": {"semiconductor": "BeTe", "face": "(110)", "contact": "NbO"}, "name": "NbO on BeTe(110)", "semiconductor": "BeTe", "semiconductor_face": "(110)", "contact": "NbO", "contact_structure": "relaxed from COD 1010410", "contact_space_group": "Pm-3m", "spin": "none, so any magnetic order is left out", "terminating_element": null, "segregated_element": null, "method": "Periodic cells of alternating semiconductor and contact, each with two interfaces and its own orientation of the contact, which takes the strain. The learned potential PET-MAD chose each cell's endings and arrangement. Our DFT code then relaxed all but the semiconductor's middle in r²SCAN (PAW, 480 eV). A barrier joins r²SCAN's Fermi level to the bulk's HSE06 band edges through the electrostatic potential in that middle, with spin–orbit coupling in the valence edge. It and the interface energy are means of the cell's two interfaces. The interface energy is against the bulk semiconductor and the strained contact, whose strain energy is the learned potential's, at the chemical potentials given, which are in the middle of any range that is left free, and against the pure element for any added atoms. That with no reservoir has each cell at the potentials that favour it least, of those that the two crystals allow. A relaxation has settled once its forces are under 0.12 eV/Å and the next step promises under 0.03 eV, or once they are under 0.35 eV/Å and two steps have gained under 0.03 eV.", "check_against_measurements": {"summary": "This method failed its comparison with measurements on such contacts. Against 47 published barriers of cleanly laid contacts on III–V crystals, nearly all pure metals and two on an antimony-covered face, it was 0.30 eV off (root mean square), and 0.19 eV too low on average. The difference between two contacts on one crystal was 0.22 eV off, which is worse than the 0.17 eV of predicting none, though the difference between two semiconductors under one metal did beat that. These compounds, the ordered alloys and interface energies are unchecked. So these values are this method's, and aren't known to be a real contact's.", "properties": {}}, "notes": ["every interface is clean and at 0 K; the search lets the outer 3 to 4 Å of each crystal mix, which for a reactive metal can take up most or all of the contact, as that may be only 11 Å thick", "the search is short and can miss the lowest arrangement, and the barriers have no image lowering or band bending", "the k-mesh is shifted to leave out the zone's centre, so states at a band's very edge aren't sampled; a negative barrier means that the Fermi level lies in the band, and its size is rough", "VASP supplied the band edges' small steps from the k-mesh to the true extrema, and the spin–orbit shift", "the comparison with measurements above has no II–VI crystal; in a separate one, electron barriers on ZnS, ZnTe and CdTe were nearly 0.4 eV too low"], "caution": "Some of these results are doubtful; see the notes after them.", "electron_barrier_eV": 2.03, "hole_barrier_eV": 0.37, "hse06_band_gap_eV": 2.41, "interface_energy_J_per_m2": -0.94, "interface_energy_with_no_reservoir_J_per_m2": 0.89, "values_are": "means over the cells", "cells_without_a_result": 0, "barrier_standard_error_eV": 0.38, "barrier_standard_error_is": "from the difference between a cell's two interfaces", "chemical_potentials_against_the_elements_eV": {"Be": -0.47, "Te": -0.47, "Nb": -2.22, "O": -2.22}, "cells": [{"contact_face": "(100)", "contact_strains_percent": [0.7, -5.1], "area_angstrom2": 68.0, "formula": "Be39Nb40O47Te39", "electron_barrier_eV": 2.03, "hole_barrier_eV": 0.37, "interface_energy_J_per_m2": -0.94, "rough_electron_barriers_at_the_semiconductors_upper_and_lower_faces_from_the_field_in_its_middle_eV": [2.41, 1.66], "k_mesh": [6, 2, 1], "largest_force_eV_per_angstrom": 0.113, "relaxation_settled": true, "thickest_mixed_layer_angstrom": 0.0, "contact_atoms": 87, "contact_atoms_over_3.6_angstrom_from_the_semiconductors": 70, "structure_from_the_learned_potential": {"lattice_angstrom": [[0.0, 5.66, 0.0], [-12.007, 0.0, 0.0], [-5.017, -0.034, 43.264]], "species": ["O", "O", "O", "O", "Nb", "Nb", "Nb", "Nb", "Nb", "Nb", "Nb", "Nb", "O", "Nb", "O", "O", "O", "Nb", "Nb", "O", "O", "O", "O", "Nb", "O", "Te", "Te", "Te", "Be", "Be", "Be", "Be", "Be", "Te", "Te", "Be", "Te", "Be", "Be", "Be", "Te", "Te", "Te", "Te", "Te", "Te", "Be", "Be", "Be", "Te", "Te", "Te", "Be", "Be", "Be", "Te", "Te", "Te", "Be", "Be", "Be", "Te", "Te", "Te", "Be", "Be", "Be", "Te", "Te", "Te", "Be", "Be", "Be", "Te", "Te", "Te", "Be", "Be", "Be", "Te", "Te", "Te", "Be", "Be", "Be", "Te", "Te", "Te", "Be", "Be", "Be", "Be", "Be", "Te", "Te", "Te", "Be", "Be", "Te", "Te", "Be", "Be", "Te", "O", "O", "Nb", "Nb", "Nb", "O", "O", "Nb", "O", "O", "O", "O", "O", "O", "O", "O", "O", "Nb", "Nb", "O", "Nb", "Nb", "Nb", "Nb", "Nb", "Nb", "O", "O", "O", "O", "O", "O", "O", "O", "Nb", "Nb", "Nb", "Nb", "Nb", "Nb", "Nb", "Nb", "Nb", "Nb", "Nb", "Nb", "O", "O", "O", "O", "O", "O", "O", "O", "O", "O", "O", "O", "Nb", "Nb", "Nb", "Nb"], "cartesian_positions_angstrom": [[-6.995, 1.65, -17.389], [-1.002, 1.65, -17.394], [-3.999, 4.48, -17.379], [-10.003, 4.483, -17.391], [-11.577, 0.168, -17.302], [-8.425, 0.168, -17.297], [-11.563, 3.121, -17.292], [-8.436, 3.125, -17.29], [-2.449, 3.107, -17.202], [-5.545, 0.195, -17.196], [-5.542, 3.103, -17.194], [-2.447, 0.19, -17.202], [-11.473, 3.03, -15.267], [-4.0, 1.647, -15.198], [-8.533, 3.031, -15.264], [-8.556, 0.26, -15.258], [-11.454, 0.263, -15.262], [-0.955, 4.485, -15.222], [-7.038, 4.485, -15.216], [-2.483, 3.052, -15.173], [-5.513, 3.054, -15.162], [-5.512, 0.247, -15.159], [-2.487, 0.246, -15.168], [-10.002, 1.648, -14.986], [-10.009, 1.842, -13.172], [-3.997, 4.358, -12.167], [-7.974, 4.298, -12.13], [-0.022, 4.301, -12.128], [-10.004, 2.788, -11.997], [-2.023, 3.223, -11.522], [-5.974, 3.222, -11.524], [-8.018, 5.68, -10.073], [-11.99, 5.681, -10.072], [-5.988, 1.407, -9.995], [-2.01, 1.409, -9.994], [-3.999, 5.635, -10.044], [-10.003, 1.436, -9.972], [-10.004, 2.839, -7.994], [-6.007, 2.836, -7.988], [-1.995, 2.837, -7.988], [-8.0, 4.26, -8.03], [-12.006, 4.261, -8.03], [-4.0, 4.245, -8.007], [-2.001, 1.415, -6.004], [-10.006, 1.415, -6.004], [-6.004, 1.415, -6.004], [0.0, 0.0, -6.004], [-8.005, 0.0, -6.004], [-4.002, 0.0, -6.004], [0.0, 4.245, -4.002], [-8.005, 4.245, -4.002], [-4.002, 4.245, -4.002], [-10.006, 2.83, -4.002], [-6.004, 2.83, -4.002], [-2.001, 2.83, -4.002], [-10.006, 1.415, -2.001], [-6.004, 1.415, -2.001], [-2.001, 1.415, -2.001], [-8.005, 0.0, -2.001], [-4.002, 0.0, -2.001], [0.0, 0.0, -2.001], [-8.005, 4.245, 0.0], [-4.002, 4.245, 0.0], [0.0, 4.245, 0.0], [-6.004, 2.83, 0.0], [-2.001, 2.83, 0.0], [-10.006, 2.83, 0.0], [-6.004, 1.415, 2.001], [-2.001, 1.415, 2.001], [-10.006, 1.415, 2.001], [-4.002, 0.0, 2.001], [0.0, 0.0, 2.001], [-8.005, 0.0, 2.001], [-4.002, 4.245, 4.002], [0.0, 4.245, 4.002], [-8.005, 4.245, 4.002], [-2.001, 2.83, 4.002], [-10.006, 2.83, 4.002], [-6.004, 2.83, 4.002], [-2.001, 1.415, 6.004], [-10.006, 1.415, 6.004], [-6.004, 1.415, 6.004], [0.0, 0.0, 6.004], [-8.005, 0.0, 6.004], [-4.002, 0.0, 6.004], [-8.017, 4.256, 7.994], [-3.994, 4.255, 7.992], [-12.008, 4.261, 8.054], [-6.007, 2.866, 7.973], [-1.986, 2.827, 8.023], [-10.026, 2.826, 8.024], [-4.0, 5.701, 10.007], [-8.017, 5.699, 10.013], [-6.008, 1.45, 9.949], [-1.995, 1.418, 10.006], [-10.02, 1.417, 10.01], [-0.005, 5.624, 10.175], [-6.012, 3.302, 11.454], [-4.048, 4.432, 12.052], [-7.972, 4.428, 12.06], [-2.203, 2.796, 12.038], [-9.828, 2.797, 12.043], [-0.008, 4.097, 12.232], [-2.626, 1.861, 13.181], [-9.409, 1.862, 13.187], [-9.05, 1.619, 14.949], [-2.978, 1.619, 14.943], [-0.009, 4.453, 15.282], [-7.539, 2.995, 15.256], [-4.489, 2.998, 15.25], [-6.013, 4.46, 15.262], [-4.49, 0.262, 15.273], [-10.476, 0.218, 15.293], [-7.543, 0.258, 15.279], [-1.554, 0.213, 15.288], [-1.53, 3.012, 15.331], [-10.496, 3.012, 15.339], [-9.012, 4.452, 17.425], [-3.018, 4.452, 17.418], [-6.015, 1.62, 17.426], [-7.443, 3.097, 17.291], [-4.584, 3.095, 17.287], [-0.011, 1.619, 17.466], [-7.434, 5.793, 17.312], [-4.596, 5.793, 17.31], [-10.584, 0.144, 17.337], [-1.444, 0.144, 17.33], [-1.449, 3.092, 17.337], [-10.575, 3.088, 17.345], [-10.52, 0.206, 19.535], [-7.519, 3.033, 19.512], [-4.519, 0.204, 19.508], [-1.519, 3.039, 19.532], [-7.516, 0.198, 19.519], [-4.515, 3.028, 19.502], [-1.514, 0.201, 19.525], [-10.515, 3.034, 19.546], [-9.012, 1.616, 19.652], [-6.015, 4.44, 19.386], [-3.014, 1.616, 19.638], [-0.009, 4.448, 19.413], [-10.445, 0.263, 21.673], [-7.585, 2.967, 21.662], [-4.446, 0.262, 21.649], [-1.581, 2.967, 21.661], [-7.581, 0.259, 21.664], [-4.445, 2.968, 21.648], [-1.578, 0.26, 21.661], [-10.443, 2.965, 21.675], [-9.014, 4.445, 21.673], [-6.018, 1.615, 21.663], [-3.013, 4.445, 21.66], [-0.009, 1.614, 21.676], [-10.51, 0.202, 23.826], [-7.525, 3.032, 23.816], [-4.523, 0.203, 23.781], [-1.512, 3.033, 23.79], [-7.521, 0.198, 23.816], [-4.52, 3.028, 23.782], [-1.507, 0.199, 23.79], [-10.508, 3.028, 23.829], [-9.012, 1.614, 23.667], [-6.028, 4.442, 23.91], [-3.013, 1.614, 23.666], [0.007, 4.443, 23.916]]}, "structure_relaxed_in_r2scan": {"lattice_angstrom": [[0.0, 5.66, 0.0], [-12.007, 0.0, 0.0], [-5.025, -0.059, 43.222]], "species": ["O", "O", "O", "O", "Nb", "Nb", "Nb", "Nb", "Nb", "Nb", "Nb", "Nb", "O", "Nb", "O", "O", "O", "Nb", "Nb", "O", "O", "O", "O", "Nb", "O", "Te", "Te", "Te", "Be", "Be", "Be", "Be", "Be", "Te", "Te", "Be", "Te", "Be", "Be", "Be", "Te", "Te", "Te", "Te", "Te", "Te", "Be", "Be", "Be", "Te", "Te", "Te", "Be", "Be", "Be", "Te", "Te", "Te", "Be", "Be", "Be", "Te", "Te", "Te", "Be", "Be", "Be", "Te", "Te", "Te", "Be", "Be", "Be", "Te", "Te", "Te", "Be", "Be", "Be", "Te", "Te", "Te", "Be", "Be", "Be", "Te", "Te", "Te", "Be", "Be", "Be", "Be", "Be", "Te", "Te", "Te", "Be", "Be", "Te", "Te", "Be", "Be", "Te", "O", "O", "Nb", "Nb", "Nb", "O", "O", "Nb", "O", "O", "O", "O", "O", "O", "O", "O", "O", "Nb", "Nb", "O", "Nb", "Nb", "Nb", "Nb", "Nb", "Nb", "O", "O", "O", "O", "O", "O", "O", "O", "Nb", "Nb", "Nb", "Nb", "Nb", "Nb", "Nb", "Nb", "Nb", "Nb", "Nb", "Nb", "O", "O", "O", "O", "O", "O", "O", "O", "O", "O", "O", "O", "Nb", "Nb", "Nb", "Nb"], "cartesian_positions_angstrom": [[-6.996, 1.614, -17.392], [-1.005, 1.615, -17.396], [-4.0, 4.444, -17.38], [-10.004, 4.444, -17.388], [-11.544, 0.167, -17.302], [-8.461, 0.166, -17.297], [-11.533, 3.051, -17.283], [-8.474, 3.052, -17.28], [-2.498, 3.03, -17.205], [-5.504, 0.198, -17.203], [-5.504, 3.03, -17.2], [-2.497, 0.198, -17.208], [-11.482, 2.998, -15.255], [-4.0, 1.613, -15.221], [-8.531, 2.997, -15.254], [-8.566, 0.221, -15.253], [-11.446, 0.222, -15.259], [-0.957, 4.451, -15.215], [-7.046, 4.452, -15.21], [-2.476, 3.026, -15.178], [-5.524, 3.027, -15.174], [-5.526, 0.207, -15.177], [-2.475, 0.208, -15.181], [-10.006, 1.609, -14.961], [-10.008, 1.837, -13.158], [-4.001, 4.342, -12.136], [-7.956, 4.298, -12.152], [-0.05, 4.301, -12.151], [-10.008, 2.807, -11.991], [-2.027, 3.198, -11.514], [-5.976, 3.199, -11.515], [-8.016, 5.671, -10.072], [-11.994, 5.674, -10.072], [-5.991, 1.398, -9.99], [-2.016, 1.396, -9.989], [-4.004, 5.633, -10.021], [-10.004, 1.418, -9.974], [-10.008, 2.826, -7.992], [-6.011, 2.835, -7.979], [-1.992, 2.834, -7.979], [-8.008, 4.254, -8.038], [-12.006, 4.257, -8.039], [-4.0, 4.241, -8.005], [-2.001, 1.415, -6.004], [-10.006, 1.415, -6.004], [-6.004, 1.415, -6.004], [0.0, 0.0, -6.004], [-8.005, 0.0, -6.004], [-4.002, 0.0, -6.004], [0.0, 4.245, -4.002], [-8.005, 4.245, -4.002], [-4.002, 4.245, -4.002], [-10.006, 2.83, -4.002], [-6.004, 2.83, -4.002], [-2.001, 2.83, -4.002], [-10.006, 1.415, -2.001], [-6.004, 1.415, -2.001], [-2.001, 1.415, -2.001], [-8.005, 0.0, -2.001], [-4.002, 0.0, -2.001], [0.0, 0.0, -2.001], [-8.005, 4.245, 0.0], [-4.002, 4.245, 0.0], [0.0, 4.245, 0.0], [-6.004, 2.83, 0.0], [-2.001, 2.83, 0.0], [-10.006, 2.83, 0.0], [-6.004, 1.415, 2.001], [-2.001, 1.415, 2.001], [-10.006, 1.415, 2.001], [-4.002, 0.0, 2.001], [0.0, 0.0, 2.001], [-8.005, 0.0, 2.001], [-4.002, 4.245, 4.002], [0.0, 4.245, 4.002], [-8.005, 4.245, 4.002], [-2.001, 2.83, 4.002], [-10.006, 2.83, 4.002], [-6.004, 2.83, 4.002], [-2.001, 1.415, 6.004], [-10.006, 1.415, 6.004], [-6.004, 1.415, 6.004], [0.0, 0.0, 6.004], [-8.005, 0.0, 6.004], [-4.002, 0.0, 6.004], [-8.017, 4.258, 8.002], [-3.986, 4.257, 7.999], [-12.004, 4.262, 8.056], [-6.002, 2.874, 7.955], [-1.978, 2.829, 8.008], [-10.024, 2.828, 8.01], [-3.992, 5.71, 9.984], [-8.007, 5.709, 9.991], [-6.0, 1.457, 9.938], [-1.982, 1.413, 9.993], [-10.018, 1.412, 9.996], [0.003, 5.628, 10.152], [-5.998, 3.284, 11.442], [-4.044, 4.431, 12.041], [-7.953, 4.425, 12.049], [-2.174, 2.817, 11.995], [-9.833, 2.816, 11.999], [0.0, 4.138, 12.252], [-2.61, 1.877, 13.16], [-9.413, 1.874, 13.165], [-9.067, 1.552, 14.893], [-2.976, 1.546, 14.882], [-0.011, 4.39, 15.266], [-7.542, 2.924, 15.274], [-4.492, 2.924, 15.29], [-6.034, 4.392, 15.257], [-4.476, 0.211, 15.316], [-10.477, 0.155, 15.294], [-7.573, 0.206, 15.305], [-1.566, 0.161, 15.311], [-1.528, 2.945, 15.345], [-10.526, 2.941, 15.332], [-9.024, 4.389, 17.402], [-3.022, 4.389, 17.399], [-6.022, 1.562, 17.427], [-7.488, 3.003, 17.297], [-4.554, 3.003, 17.305], [-0.02, 1.556, 17.43], [-7.48, 5.77, 17.324], [-4.564, 5.769, 17.333], [-10.563, 0.111, 17.339], [-1.486, 0.112, 17.352], [-1.499, 2.991, 17.345], [-10.55, 2.992, 17.338], [-10.52, 0.13, 19.532], [-7.523, 2.969, 19.515], [-4.523, 0.133, 19.519], [-1.519, 2.97, 19.54], [-7.527, 0.131, 19.522], [-4.524, 2.969, 19.515], [-1.522, 0.131, 19.532], [-10.526, 2.968, 19.54], [-9.023, 1.556, 19.542], [-6.024, 4.379, 19.464], [-3.021, 1.555, 19.518], [-0.018, 4.382, 19.476], [-10.516, 0.147, 21.658], [-7.535, 2.954, 21.652], [-4.524, 0.14, 21.644], [-1.524, 2.96, 21.655], [-7.534, 0.147, 21.654], [-4.522, 2.96, 21.644], [-1.523, 0.142, 21.652], [-10.512, 2.953, 21.66], [-9.024, 4.382, 21.633], [-6.026, 1.551, 21.618], [-3.022, 4.382, 21.633], [-0.018, 1.551, 21.627], [-10.523, 0.134, 23.788], [-7.525, 2.969, 23.781], [-4.52, 0.135, 23.755], [-1.522, 2.965, 23.766], [-7.527, 0.135, 23.782], [-4.523, 2.965, 23.757], [-1.524, 0.134, 23.763], [-10.524, 2.969, 23.791], [-9.025, 1.552, 23.737], [-6.022, 4.383, 23.76], [-3.023, 1.554, 23.721], [-0.02, 4.381, 23.769]]}}], "notes_on_the_results": {"notes": ["at hole barriers under 0.00 eV the Fermi level is inside r²SCAN's own valence band, whose holes may hold the barrier up", "a negative interface energy may mean that the two crystals gain by reacting, or may come from where a free chemical potential was put in its range. The barrier is that of the arrangements found, and another search could give a different one", "the search could add or remove atoms at the chemical potentials given, as if from a reservoir, and the interface energy includes what that gained; had the two crystals been their only source, with pure elements left over, the same cells would give 0.89 J/m², or less if those elements reacted in turn"]}, "run_times": ["structure search with the learned potential PET-MAD, 3 runs (104 to 165 atoms): 776 to 1,067 s each on 16 vCPUs (AMD EPYC).", "r²SCAN relaxation in our DFT code (165 atoms): 453 s on 16 vCPUs (AMD EPYC).", "r²SCAN single point in our DFT code (165 atoms): 806 s on 16 vCPUs (AMD EPYC)."]}